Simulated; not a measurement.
{"formula": "AgMgF3", "space_group": "R-3c", "property": "electronic permittivity and Born charges", "method": {"name": "HSE06 perturbation theory, with the ions held, on the structure from r²SCAN", "program": "dft", "known_error": "In our tests of HSE06 on 19 crystals without moments, the electronic permittivity was typically 2% from the measured one, and at worst 35% too low."}, "notes": ["The indices and the reflectance, at normal incidence, hold well below the gap and above the vibrations, and the polarisability is by Clausius and Mossotti's relation. A single permittivity is a mean over directions, and the single index and the reflectance follow from the mean electronic permittivity. The principal indices are listed lowest first, and the birefringence is their spread.", "Tensors have x along a and y in the plane of a and b, and a Born tensor is that of the atom at its site's listed position, with a row for each direction of the field.", "The structure's stability wasn't tested in HSE06.", "The remaining notes are on the crystal's structure and ground state.", "r²SCAN puts Cu's and Ag's filled d levels too high, so such a compound's gap is typically 1 to 2 eV too narrow, and can close."], "caution": "The crystal's structure or ground state is in some doubt; see the notes after the results.", "structure": {"cell": {"a": 5.527, "c": 13.507}, "sites": [["Ag", "6a", 0, 0, 0.25], ["Mg", "6b", 0, 0, 0], ["F", "18e", 0.4398, 0, 0.25]], "relaxed_in": "r²SCAN", "starting_structure": "a calculated one from the Materials Project"}, "values": {"electronic_permittivity": 2.45, "refractive_index": 1.56, "principal_refractive_indices": [1.563, 1.565, 1.565], "birefringence": 0.002, "reflectance_below_the_gap": 0.048, "electronic_polarisability_Å3_per_formula_unit": 4.63, "electronic_permittivity_tensor": [[2.45, 0, 0], [0, 2.45, 0], [0, 0, 2.44]], "born_charges_e": [{"site": "Ag", "mean": 1.4, "tensor": [[1.44, 0, 0], [0, 1.44, 0], [0, 0, 1.34]]}, {"site": "Mg", "mean": 2.09, "tensor": [[2.09, 0.05, 0], [-0.05, 2.09, 0], [0, 0, 2.08]]}, {"site": "F", "mean": -1.16, "tensor": [[-1.19, 0, 0], [0, -1.16, -0.04], [0, -0.03, -1.14]]}]}, "ground_state": {"method": "r²SCAN", "program": "dft", "energy_above_hull_meV_per_atom": 0, "magnetic_order": "none"}, "notes_on_the_results": {"notes": ["The remaining notes are on the crystal's structure and ground state.", "Learned potentials relaxed some other structures of this formula and put them higher, and DFT didn't calculate them, so one may still be lower."]}, "run_times": {"this_property": ["HSE06 single point (10 atoms, 3×3×3 k-mesh): 7 s on 16 vCPUs (AMD EPYC).", "HSE06 DFPT permittivity and Born charges with their ground state (10 atoms, 3×3×3 k-mesh, further k-points of its own for the field's response): 25 s on 16 vCPUs (AMD EPYC).", "Together these used 8.5 vCPU-minutes."]}}